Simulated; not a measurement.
{"formula": "GdNiCuSi2", "space_group": "I-4m2", "property": "electric field gradients and quadrupole couplings", "method": {"name": "r²SCAN", "program": "our DFT code", "known_error": "In our tests on 74 crystals, none a known magnet or with a U, 83 quadrupole couplings lay typically 10% from the measured ones, but small ones can be far off, and in four salts with nearly degenerate d orbitals Fe's Mössbauer splittings were mostly 1.6 to 3 times too large."}, "notes": ["The gradients are for atoms at rest. Vzz is the tensor's principal value of largest size. A coupling is the size of eQVzz/h, for the isotope's tabulated quadrupole moment Q (Stone, IAEA, INDC(NDS)-0833, 2021).", "Spin–orbit coupling is left out, which can move the gradients at and beside Gd. In our tests it moved some heavy elements' by next to nothing, and Bi's in Bi₂Se₃ by over half.", "The gradient at Ni is less sure than the known error says. In our repeats of gradients over 0.3 × 10²¹ V/m² that passed our other checks, our DFT code's and VASP's sizes differed by over a quarter at 17 of 48 sites of Ni and 12 of 44 of Ir, against 4% of all others.", "The gradient at Gd is less sure than the known error says: in our tests on three metals, Gd's was 0.4 to 1.6 times the measured one.", "The gradients are those of the magnetic state, whose order, uneven filling of the orbitals or slight distortion can give a site a gradient or an asymmetry that the structure's symmetry forbids. Where it makes a site's atoms differ, the largest is given. An NQR line leaves out the hyperfine field of that order, which would split it.", "The remaining notes are on the crystal's structure and ground state.", "r²SCAN can choose the wrong magnetic order in a metal."], "caution": "Some of these results are doubtful; see the notes after them.", "structure": {"cell": {"a": 3.982, "c": 9.685}, "sites": [["Gd", "2a", 0, 0, 0], ["Ni", "2c", 0, 0.5, 0.25], ["Cu", "2d", 0, 0.5, 0.75], ["Si", "4e", 0, 0, 0.3759]], "relaxed_in": "r²SCAN", "starting_structure": "a calculated one from the Open Quantum Materials Database"}, "values": {"sites": {"Gd": {"Vzz_1e21_V_per_m2": 0.88, "asymmetry": 0.0, "isotope": "155Gd", "quadrupole_coupling_size_MHz": 27.1, "highest_NQR_line_MHz": 13.5}, "Ni": {"Vzz_1e21_V_per_m2": -0.29, "asymmetry": 0.0, "isotope": "61Ni", "quadrupole_coupling_size_MHz": 1.14, "highest_NQR_line_MHz": 0.571}, "Cu": {"Vzz_1e21_V_per_m2": 0.07, "asymmetry": 0.0, "Vzz_axis": "along c", "isotope": "63Cu", "quadrupole_coupling_size_MHz": 0.373, "highest_NQR_line_MHz": 0.186}, "Si": {"Vzz_1e21_V_per_m2": 1.82, "asymmetry": 0.52}}}, "ground_state": {"method": "r²SCAN", "program": "our DFT code", "energy_above_hull_meV_per_atom": 6, "magnetic_order": "antiferromagnetic"}, "notes_on_the_results": {"notes": ["At Cu, a coarser mesh of k-points changes the gradient by 29%.", "By Löwdin's projections, Cu's d orbitals hold 9.67 electrons, and dxy + dx²−y² − (dxz + dyz)/2 − dz² is +0.01, with z along the axis of Vzz. These counts move charge from anions to cations, so they compare only between sites with like neighbours, and to about 0.03 electron. A positive imbalance makes Vzz more positive, but uneven p orbitals, which aren't counted, often outweigh it.", "At Gd, Ni and Si, a coarser mesh of k-points may change the gradient by up to a quarter, or by 0.04 × 10²¹ V/m² where it is small."]}, "run_times": {"this_property": ["Our DFT code, r²SCAN single point with electric field gradients, 2 runs (10 atoms, spin-polarised): 53 s (1,280 k-points) and 87 s (2,560 k-points) on 16 vCPUs (Intel Xeon).", "Our DFT code, r²SCAN single point (10 atoms, 600 k-points, spin-polarised): 65 s on 16 vCPUs (Intel Xeon).", "Together these used 55 vCPU-minutes."]}}